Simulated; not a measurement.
{"material": "amorphous Ge₆₈Ti₃₂ oxide", "family": "optical oxide films and glasses", "design": {"base": "Ge", "second": "Ti", "second_percent": 32, "third": null, "third_percent": 0, "fourth": null, "fourth_percent": 0}, "nominal_atomic_percent": {"Ge": 22.67, "O": 66.67, "Ti": 10.67}, "method": "One cell of this glass, which learned potentials quenched from the melt and DFT then relaxed. One cell's values scatter about the glass's. Springs kept the hot anions from pairing. So fast a quench leaves more disorder than a real glass has, and the composition may really crystallise or unmix. VASP then calculated the cells in r²SCAN+rVV10 at one k-point, without spin. A cell counts as relaxed if no force is over 0.15 eV/Å. A learned potential proposes how the ions follow a strain or a field, and directions in which it slides are pinned. That can leave one cell's modulus a fifth too high. The moduli are Voigt's averages, an upper bound. Neighbours are counted within 1.32 times the cation's usual distance to its three nearest anions, and their means are over the cations. The mean bond length averages each kind of bond's median. The formation energy is from the elements' crystals and molecules, whose runs had their own cutoff and k-meshes, with no correction. The electrons' responses are plain r²SCAN's. The spectrum is of independent electrons on a finer mesh, with the empty bands raised by HSE06's shift. Tauc's line is fitted where α is 30,000 to 200,000 per cm, and no gap is given where it ends well below the cells' lowest transitions. The index is at 633 nm, from ε∞ in a finite field, with that spectrum's dispersion.", "check_against_measurements": {"summary": "Against measurements on dense films and bulk glasses of oxides and oxynitrides, this method's mean error, and its root-mean-square error in a change, were: density 1% low and 5% (45 cases); Young's modulus 18% low and 21% (29 cases); index 1% high and 3% (34 cases); dielectric constant κ 3% low and 37% (76 cases); Tauc gap 13% low and 23% (31 cases, and 1 with no value). Over amorphous materials of all sorts, they were 1% high and 2% for 50 bond lengths, and 1% high and 13% for 53 coordination numbers. No formation energy or thermal conductivity was compared.", "properties": {"density": {"bar": "met", "least_change_taken_as_resolved": "12%"}, "Young's modulus": {"bar": "missed, with an error in a change of 21% (23% among films), against a bar of 11% and 64% for predicting no change", "least_change_taken_as_resolved": "26%"}, "refractive index": {"bar": "missed, with an error in a change of 4.1% among films, against a bar of 3.5% and 19% for predicting no change", "least_change_taken_as_resolved": "7%"}, "dielectric constant κ": {"bar": "missed, with an error in a change of 37% (45% among films), against a bar of 15% and 90% for predicting no change", "least_change_taken_as_resolved": "57%"}, "Tauc gap": {"bar": "missed, with an error in a change of 23%, against a bar of 9% and 39% for predicting no change", "least_change_taken_as_resolved": "26%"}, "mean bond length": {"bar": "missed, with an error in a change of 2.7% among films, against a bar of 2% and 22% for predicting no change", "least_change_taken_as_resolved": "4%"}, "mean coordination number": {"bar": "missed, with an error in a change of 13% (15% among films), against a bar of 10% and 69% for predicting no change", "least_change_taken_as_resolved": "17%"}}}, "atoms_in_the_cell": {"Ge": 23, "O": 66, "Ti": 10}, "density_g_per_cm3": 3.581, "youngs_modulus_gpa": 51.266, "mean_coordination": 4.394, "mean_bond_length_angstrom": 1.784, "formation_energy_ev_per_atom": -2.179, "static_dielectric_constant": 8.455, "refractive_index": 1.781, "tauc_gap_ev": 4.903, "bulk_modulus_gpa": 30.868, "shear_modulus_gpa": 20.956, "electronic_dielectric_constant": 3.074, "hse06_gap_between_levels_at_gamma_ev": 4.531, "failures": [], "structure_from_the_learned_potential": {"cubic_cell_side_angstrom": 11.486, "positions_angstrom": {"Ge": [[2.781, 7.942, 5.595], [8.061, 1.935, 10.709], [7.175, 4.934, 9.702], [6.305, 0.555, 4.907], [0.547, 0.803, 5.76], [8.444, 8.202, 5.241], [3.364, 5.301, 4.478], [5.697, 8.901, 9.704], [3.918, 2.663, 1.272], [8.539, 5.169, 7.038], [0.043, 11.172, 2.95], [6.632, 1.963, 2.128], [4.958, 6.177, 11.246], [0.983, 0.517, 11.403], [3.051, 9.826, 11.305], [2.218, 8.845, 2.644], [0.812, 5.006, 2.658], [5.637, 9.172, 6.485], [10.787, 2.991, 0.143], [8.157, 10.425, 10.994], [10.584, 7.879, 2.499], [11.284, 9.203, 6.384], [8.976, 1.882, 6.555]], "O": [[7.875, 2.21, 0.929], [1.349, 4.966, 9.529], [10.337, 4.453, 10.814], [1.041, 8.192, 5.688], [5.245, 1.511, 1.163], [6.517, 3.383, 3.056], [8.08, 9.687, 4.28], [5.742, 6.505, 1.245], [2.275, 5.787, 3.175], [6.808, 7.999, 5.909], [4.52, 9.975, 10.399], [2.292, 1.062, 5.685], [2.95, 6.238, 5.891], [3.946, 8.703, 6.657], [10.007, 5.595, 7.873], [8.338, 3.473, 6.701], [0.596, 1.143, 3.878], [3.349, 8.974, 1.309], [9.522, 7.515, 3.928], [9.805, 0.584, 3.262], [6.117, 9.52, 8.138], [0.77, 2.22, 10.948], [1.654, 9.084, 10.545], [7.706, 3.245, 9.636], [11.329, 10.67, 5.431], [9.54, 7.723, 1.091], [8.162, 6.152, 10.497], [2.64, 0.038, 0.076], [0.83, 7.882, 2.146], [8.497, 6.107, 5.551], [3.24, 3.046, 11.193], [5.006, 5.7, 4.055], [7.715, 5.687, 2.784], [11.448, 0.12, 1.234], [3.227, 6.018, 11.298], [4.937, 1.558, 4.621], [0.526, 0.787, 7.541], [9.304, 3.738, 4.08], [1.633, 10.404, 3.127], [11.078, 3.13, 8.535], [3.241, 8.304, 3.944], [10.396, 9.706, 2.818], [9.631, 9.621, 10.455], [4.459, 4.257, 1.734], [5.65, 4.732, 10.495], [5.195, 7.269, 9.861], [7.139, 5.496, 8.042], [8.116, 10.549, 1.221], [7.673, 0.924, 5.897], [10.767, 7.476, 10.042], [9.813, 1.759, 10.686], [9.645, 8.596, 6.469], [7.245, 8.946, 10.604], [5.58, 10.568, 5.451], [10.472, 2.829, 1.803], [7.031, 0.555, 3.227], [9.361, 1.051, 8.046], [0.516, 3.73, 3.795], [10.492, 1.89, 5.609], [2.881, 2.041, 2.537], [1.03, 4.492, 0.996], [0.182, 11.281, 10.0], [7.481, 0.343, 10.219], [10.768, 5.924, 2.714], [0.225, 9.36, 8.059], [3.17, 3.656, 4.951]], "Ti": [[9.09, 5.512, 3.775], [10.601, 2.555, 3.603], [0.012, 9.258, 9.801], [9.163, 7.637, 10.84], [10.978, 1.333, 8.856], [11.066, 4.793, 9.154], [2.226, 4.561, 11.066], [8.633, 10.739, 2.946], [5.87, 5.129, 2.581], [3.173, 1.967, 4.375]]}}, "structure_relaxed_by_dft": {"cubic_cell_side_angstrom": 11.412, "positions_angstrom": {"Ge": [[2.729, 7.822, 5.575], [8.04, 1.976, 10.65], [7.092, 4.93, 9.638], [6.201, 0.533, 4.855], [0.553, 0.797, 5.783], [8.374, 8.094, 5.212], [3.329, 5.181, 4.441], [5.675, 8.841, 9.655], [3.886, 2.604, 1.223], [8.429, 5.156, 6.985], [0.086, 11.111, 2.972], [6.589, 1.957, 2.141], [4.883, 6.147, 11.244], [1.006, 0.552, 11.342], [3.087, 9.807, 11.253], [2.258, 8.788, 2.643], [0.815, 4.93, 2.612], [5.56, 9.077, 6.441], [10.812, 3.1, 0.177], [8.142, 10.376, 10.919], [10.551, 7.834, 2.478], [11.191, 9.125, 6.335], [8.873, 1.865, 6.537]], "O": [[7.803, 2.296, 0.929], [1.366, 4.948, 9.392], [10.288, 4.511, 10.701], [0.984, 8.086, 5.604], [5.214, 1.442, 1.182], [6.505, 3.356, 3.115], [8.029, 9.589, 4.247], [5.652, 6.506, 1.319], [2.301, 5.695, 3.083], [6.716, 7.91, 5.843], [4.555, 9.982, 10.345], [2.313, 0.966, 5.689], [2.841, 6.102, 5.847], [3.877, 8.582, 6.663], [9.898, 5.631, 7.793], [8.237, 3.461, 6.662], [0.662, 1.181, 3.895], [3.406, 8.94, 1.32], [9.525, 7.448, 3.926], [9.794, 0.593, 3.29], [6.094, 9.428, 8.078], [0.798, 2.244, 10.819], [1.681, 9.05, 10.517], [7.668, 3.259, 9.546], [11.251, 10.604, 5.392], [9.493, 7.71, 1.073], [8.101, 6.14, 10.417], [2.673, 0.096, 0.079], [0.869, 7.845, 2.102], [8.407, 6.078, 5.478], [3.277, 3.02, 11.041], [4.981, 5.617, 4.092], [7.689, 5.658, 2.718], [0.003, 0.154, 1.259], [3.147, 5.959, 11.284], [4.807, 1.441, 4.378], [0.532, 0.792, 7.551], [9.211, 3.701, 4.094], [1.688, 10.354, 3.149], [10.956, 3.152, 8.438], [3.258, 8.199, 3.944], [10.364, 9.65, 2.815], [9.609, 9.573, 10.363], [4.468, 4.181, 1.724], [5.596, 4.71, 10.488], [5.093, 7.236, 9.847], [7.021, 5.506, 7.976], [8.112, 10.519, 1.218], [7.533, 0.925, 5.9], [10.74, 7.436, 9.95], [9.795, 1.832, 10.658], [9.545, 8.55, 6.462], [7.234, 8.889, 10.536], [5.472, 10.482, 5.418], [10.38, 2.836, 1.809], [7.037, 0.553, 3.226], [9.279, 1.049, 8.037], [0.502, 3.715, 3.814], [10.404, 1.876, 5.605], [2.73, 2.016, 2.391], [0.967, 4.357, 0.937], [0.187, 11.228, 9.958], [7.462, 0.376, 10.162], [10.714, 5.875, 2.632], [0.29, 9.31, 7.989], [3.11, 3.524, 4.866]], "Ti": [[9.054, 5.462, 3.719], [10.507, 2.534, 3.599], [0.056, 9.215, 9.733], [9.135, 7.595, 10.75], [10.891, 1.368, 8.846], [10.996, 4.819, 9.037], [2.214, 4.491, 10.917], [8.6, 10.672, 2.951], [5.842, 5.084, 2.601], [3.019, 1.847, 4.252]]}}, "run_times": ["melt and quench on the learned potential PET-MAD-S 1.6 (with VASP's single points, to correct its pressure), 6 runs (99 to 102 atoms): 8,026 to 13,205 s each on 4 vCPUs (AMD EPYC, Intel Xeon).", "r²SCAN+rVV10 relaxation in VASP, 6 runs (99 to 102 atoms): 770 to 2,484 s each on 16 vCPUs (AMD EPYC, Intel Xeon).", "r²SCAN response to a field in VASP, 4 runs (99 to 102 atoms): 3,404 to 4,542 s each on 16 vCPUs (AMD EPYC, Intel Xeon).", "r²SCAN response to a field in VASP (again, by damped steps, as the Born charges had missed their sum rule), 2 runs (102 atoms): 3,865 to 5,118 s each on 16 vCPUs (AMD EPYC).", "r²SCAN+rVV10 force constants in VASP, 4 runs (99 to 102 atoms): 1,829 to 2,893 s each on 16 vCPUs (AMD EPYC).", "r²SCAN+rVV10 elastic constants in VASP, 6 runs (99 to 102 atoms): 1,971 to 3,104 s each on 16 vCPUs (AMD EPYC, Intel Xeon).", "HSE06 levels in VASP, 4 runs (99 to 102 atoms): 300 to 477 s each on 16 vCPUs (AMD EPYC, Intel Xeon).", "r²SCAN optical spectrum in VASP, 4 runs (99 to 102 atoms): 784 to 1,303 s each on 16 vCPUs (AMD EPYC, Intel Xeon)."]}